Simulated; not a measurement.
{"formula": "Y2FeIrSi2", "space_group": "P-4m2", "property": "Bader charges", "method": {"name": "r²SCAN, with Bader's analysis of the density", "program": "our DFT code", "known_error": "In our tests on over 100 crystals, our DFT code's and VASP's mean charges of an element differed by 0.01 e in the median, and by about 0.3 e at most, in perchlorates, where our DFT code's match a calculation with all the electrons."}, "notes": ["A Bader charge is not an oxidation state: in a salt it's usually smaller, and in an alloy it also counts how the atoms share the space.", "Our own script averages the atoms' charges, and gives any maximum of the density on a bond between two like atoms of a non-metal or metalloid to those atoms.", "Electrons between the atoms, as in an electride, count as an atom's unless the density has a maximum there.", "The values leave out spin–orbit coupling.", "The remaining notes are on the crystal's structure and ground state.", "r²SCAN puts the magnetic metals Cr, Fe and Co too low in energy beside many of their compounds, so one that has been made can seem unstable, most of all where that element is among its competing phases.", "r²SCAN can give a metal moments that are too large, or that the real one lacks, and can choose the wrong order."], "structure": {"cell": {"a": 4.069, "c": 6.66}, "sites": [["Y", "2g", 0, 0.5, 0.3233], ["Fe", "1a", 0, 0, 0], ["Ir", "1b", 0.5, 0.5, 0], ["Si", "2g", 0, 0.5, 0.8096]], "relaxed_in": "r²SCAN", "starting_structure": "a calculated one, made by putting other elements into a structure from the Materials Project or the Crystallography Open Database and relaxing it with the learned potential PET-OMat"}, "values": {"mean_charges_e": {"Y": 1.57, "Fe": -0.22, "Ir": -2.08, "Si": -0.41}, "mean_basin_volumes_Å3": {"Y": 16.8, "Fe": 13.2, "Ir": 22.5, "Si": 20.5}}, "ground_state": {"method": "r²SCAN", "program": "our DFT code", "energy_above_hull_meV_per_atom": 76, "magnetic_order": "ferrimagnetic", "kind_of_order_is_decided_in_this_method": false}, "run_times": {"this_property": ["Our DFT code, r²SCAN single point with Bader charges (12 atoms, 400 k-points, spin-polarised): 2.2 min on 16 vCPUs (Intel Xeon)."]}}